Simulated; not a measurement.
{"formula": "RhTi6N4", "space_group": "Cmcm", "property": "relaxed structure and formation energy", "method": {"name": "r²SCAN", "program": "dft", "known_error": "On compounds other than oxides and halides in our tests, it missed measured formation enthalpies by 0.06 eV per atom and volumes by 1.6% on average. Its competing phases and elements may have used any of our builds. Put on one zero, their energies agreed within 0.13 meV per atom in nine of ten, but about one magnetic run in fifty ended in another state."}, "notes": ["A learned potential took the relaxation's first steps, and DFT finished it. No distortion of lower symmetry was looked for, except any that an order of spins or orbitals brings, so the crystal may be unstable against one.", "The hull is built from a list of measured and predicted phases of these elements, in the same method. Most of those were relaxed by a learned potential and then loosely by DFT, which in a few left the potential's cell as it was.", "In our tests the cohesive energies of 22 transition metals missed by 0.4 eV per atom on average, and a compound carries its elements' errors in proportion.", "The states at the Fermi level are averaged over about 0.1 eV.", "A label such as Ti1 counts that element's sites, in the structure's order.", "The formation energy is relative to fcc Rh, ω-Ti (lower in r²SCAN than its usual form) and N₂ molecules.", "Our list of phases has no other structure of this formula, so none was compared."], "structure": {"cell": {"a": 3.01, "b": 10.268, "c": 16.006}, "sites": [["Rh", "4c", 0, 0.1656, 0.25], ["Ti", "4a", 0, 0, 0], ["Ti", "4c", 0, 0.8566, 0.25], ["Ti", "8f", 0, 0.2778, 0.0784], ["Ti", "8f", 0, 0.4618, 0.6488], ["N", "8f", 0, 0.0929, 0.62], ["N", "8f", 0, 0.3626, 0.5392]], "relaxed_in": "r²SCAN", "before_relaxation": {"source": "a calculated one from the Alexandria database", "space_group": "Cmcm", "cell": {"a": 3.023, "b": 10.336, "c": 16.095}, "sites": [["Rh", "4c", 0, 0.1645, 0.25], ["Ti", "4a", 0, 0, 0], ["Ti", "4c", 0, 0.8566, 0.25], ["Ti", "8f", 0, 0.2786, 0.0781], ["Ti", "8f", 0, 0.4619, 0.6475], ["N", "8f", 0, 0.0932, 0.6204], ["N", "8f", 0, 0.3618, 0.5394]]}}, "values": {"formation_energy_eV_per_atom": -1.611, "energy_above_hull_meV_per_atom": 28, "cohesive_energy_eV_per_atom": 6.4, "band_gap_eV": 0.0, "states_at_fermi_level_per_eV_per_atom": 0.5, "unenhanced_sommerfeld_coefficient_mJ_per_K2_per_mol_of_atoms": 1.17, "density_g_per_cm3": 5.99, "volume_Å3_per_atom": 11.24, "magnetic_order": "none", "dimensions_of_bonding": 3, "is_polar": false, "nearest_neighbours_Å": {"Ti–N": 2.03, "Rh–Ti": 2.47}, "neighbours": {"Rh": "9 Ti (6 at 2.47 to 2.57 and 3 at 2.98 to 3.17 Å) and 2 Rh at 3.01 Å", "Ti1": "6 N (2 at 2.14 and 4 at 2.16 Å) and 12 Ti (4 at 2.84, 6 at 3.01 and 2 at 3.12 Å) [TiN₆ octahedron]", "Ti2": "2 N at 2.15 Å (152° apart), 3 Rh (2 at 2.47 and 1 at 3.17 Å) and 10 Ti (4 at 2.89, 2 at 3.01 and 4 at 3.23 Å)", "Ti3": "5 N (1 at 2.07, 2 at 2.11 and 2 at 2.18 Å), 12 Ti at 2.90 to 3.23 Å and 1 Rh at 2.98 Å", "Ti4": "3 N (1 at 2.03 and 2 at 2.07 Å), 2 Rh at 2.57 Å and 10 Ti at 2.84 to 3.24 Å", "N1 and N2": "6 Ti at 2.03 to 2.18 Å"}, "lowest_mixture_of_other_formulas": [{"formula": "Ti6N5", "space_group": "C2/m", "share_of_atoms": 0.75, "formation_energy_eV_per_atom": -1.854, "structure_is_from": "Alexandria"}, {"formula": "TiRh", "space_group": "Cmcm", "share_of_atoms": 0.136, "formation_energy_eV_per_atom": -0.814, "structure_is_by_analogy": true}, {"formula": "Ti3RhN", "space_group": "Cmcm", "share_of_atoms": 0.114, "formation_energy_eV_per_atom": -1.207, "structure_is_from": "Alexandria"}], "energy_above_that_mixture_meV_per_atom": 28}, "notes_on_the_results": {"notes": ["Through its 2 to 6 N, each Ti shares edges with 0 to 12 Ti, and corners with 6 to 10 Ti (Ti–N–Ti 87 to 179°). That count leaves out Rh.", "No lower state came from starting with parallel or opposed spins."]}, "run_times": {"relaxation_and_ground_state": ["The learned potential PET-MAD, first guess at the structure, which DFT may not use (22 atoms): 20 s on 4 vCPUs (AMD EPYC).", "r²SCAN single point, 2 runs (22 atoms): 32 s (40 k-points, spin-polarised) and 32 s (160 k-points, light settings) on 4 vCPUs (Intel Xeon).", "r²SCAN single point, 10 runs: from 9 s (22 atoms, 160 k-points, spin-polarised, light settings) to 82 s (44 atoms, 80 k-points, spin-polarised, light settings) on 16 vCPUs, summing to 5.9 min.", "r²SCAN relaxation (22 atoms, 160 k-points, 5 steps): 30 s on 16 vCPUs (Intel Xeon).", "r²SCAN single point with band energies (22 atoms, 216 k-points, bands at 188 k-points): 15 s on 16 vCPUs (AMD EPYC).", "Together these used 1.9 vCPU-hours."]}}